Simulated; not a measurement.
{"step": "tmm* + O* → CH2C(CH)CH2* + OH*", "abbreviations": {"tmm": "trimethylenemethane, C4H6"}, "face": "Ru(10-11)", "about": "Part of a network of reactions for the thermal atomic layer deposition of Ru on itself. The slab was cut from the crystal at rev-vdW-DF2's lattice (a = 2.711, c = 4.276 Å), and is 6.5 Å thick, with its lowest 50% of atoms held. In rev-vdW-DF2 its surface energy is 10% above that of the lowest face that was tried, (0001). In rev-vdW-DF2's tests of this slab with Cl, CO and an adatom, a finer k-mesh than the energies' moved an energy of adsorption by up to 0.02 eV (1.0%), a wider cell (where the site was the same) by 0.008 eV (0.4%), and more held layers by 0.09 eV (4.8%), where the percentages are of those energies' mean size.", "method": "Plane-wave PAW DFT in our DFT code. rev-vdW-DF2 made the structures and vibrations, from starts that learned potentials proposed, and r²SCAN+rVV10, optB88-vdW and RPBE are single points on those structures. optB88-vdW is close kin to rev-vdW-DF2, so their agreement shows little, and RPBE has no dispersion, so it binds large fragments too weakly. A star marks what is adsorbed. Each fragment is alone in its cell on a clean face, where a film that grows is crowded and rough. Energies are electronic, with no zero-point energy unless they say so. The slab is Ru56, with its lowest 28 atoms held, in a cell of 0.93 nm² by 22.5 Å, with a dipole correction. Its k-mesh is 2×2 shifted for structures and 3×3 for energies, which are extrapolated from a Gaussian smearing of 0.2 eV. Each energy had a search for lower electronic states. rev-vdW-DF2's also tested for a magnet, and the other methods have spin only where it found one. Wavenumbers are with the slab held still, so by the reduced mass the stretch of a bond to one of its atoms is too low, by up to about half where that atom is much the lighter. Reactants and products are each at their lowest found, and apart, from runs that aren't among those timed here. Atoms count as bonded within 1.22 times the sum of their covalent radii plus 0.1 Å, and hollows of different stacking aren't told apart.", "search": "The learned potential PET-MAD began 18 scans and 40 guesses with the bonds half made, and refined the lowest, which it also tried at 24 other places. Another learned potential climbed from 32 copies of the lowest tops. DFT tried 3 of the lowest paths, and a lower one may exist. Moves between sites and conformers are taken to be faster than the step. One calculator jumped between all these structures, which is the likely cause of any warning on its trajectory's energy.", "known_errors": ["Against 15 barriers of small molecules on Ru, Rh, Ir and NiAl, derived from measurements (three are those of functionals that match molecular beams, one of them RPBE), the mean absolute error was 0.41 eV (46% of the mean size) in rev-vdW-DF2, 0.50 (55%) in r²SCAN+rVV10, 0.35 (39%) in optB88-vdW and 0.16 (18%) in RPBE. On average rev-vdW-DF2 put the 7 from the gas 0.56 eV (77%) too low, the 5 splittings on the surface 0.29 eV (31%) too low and the 3 recombinations 0.28 eV (22%) too high. In rev-vdW-DF2, 29 differences between them of over 0.2 eV (0.87 on average) were 58% off, and 86% had the right sign. So rev-vdW-DF2 missed our pass mark (0.2 eV and 25%, with differences under 50% off and 85% right in sign). RPBE met it. Trends between faces are barely tested. No measured case had a halogen, a precursor or a large ligand, or was on Mo or a silicide.", "A random 162 steps were searched again on PET-MAD alone, about three times as hard and from another seed. In rev-vdW-DF2 its top was over 0.1 eV lower (about 14% of a typical barrier) in 24, and that much higher in 11. Only 10 of the lower ones were converged saddles that lead to the products, and those were at most 0.5 eV lower.", "As a test of the program alone, VASP made r²SCAN+rVV10 single points on the same structures for 1099 steps of smaller fragments without spin. Its barriers differed from our DFT code's by a mean 0.004 eV (0.6% of their mean size), and by at most 0.03."], "outcome": "The top is a saddle that was converged on DFT's forces, with a negative curvature along its mode. DFT relaxations from its two sides gave the structures before and after it. Those could stop at 0.05 eV/Å, so either may be a shelf and no true minimum.", "top_above_the_reactants_eV": {"rev-vdW-DF2": 1.45, "r²SCAN+rVV10": 1.5, "optB88-vdW": 1.5, "RPBE": 1.46, "range": "0.05 eV, 3% of their mean size (0.05 eV without RPBE)"}, "reaction_energy_eV": {"rev-vdW-DF2": 0.46, "r²SCAN+rVV10": 0.4, "optB88-vdW": 0.51, "RPBE": 0.55, "range": "0.15 eV, 31% of their mean size (0.11 eV without RPBE)", "signs": "agree"}, "rates": {"about": "By transition-state theory, at kT/h over the highest in free energy of the top and the two sides, with no tunnelling, diffusion or count of equivalent paths. Where two fragments meet, a constant is per site, and is to be multiplied by both coverages. The adsorbate's atoms vibrate harmonically on a rigid slab, with imaginary modes and those under 50 cm⁻¹ raised to that, which understates the entropy of what is loosely bound.", "°C": [200, 300, 400], "forward": {"rev-vdW-DF2_zero_point_change_to_the_top_eV": -0.14, "rev-vdW-DF2_prefactor_over_the_top_at_300_°C_per_s": "7.9e+12", "log10_rate_constant_per_s": {"rev-vdW-DF2": [-1.1, 1.4, 3.2], "r²SCAN+rVV10": [-1.7, 0.9, 2.7], "optB88-vdW": [-1.7, 0.9, 2.7], "RPBE": [-1.2, 1.3, 3.1], "range": [0.6, 0.5, 0.5], "range_without_RPBE": [0.6, 0.5, 0.5]}}, "backward": {"rev-vdW-DF2_zero_point_change_to_the_top_eV": -0.12, "rev-vdW-DF2_prefactor_over_the_top_at_300_°C_per_s": "3.8e+12", "log10_rate_constant_per_s": {"rev-vdW-DF2": [3.4, 5.0, 6.1], "r²SCAN+rVV10": [2.1, 3.9, 5.2], "optB88-vdW": [3.2, 4.9, 6.0], "RPBE": [4.1, 5.6, 6.6], "range": [2.0, 1.7, 1.4], "range_without_RPBE": [1.3, 1.1, 0.9]}}}, "in_rev-vdW-DF2": {"apart": {"tmm*": "C to 1 Ru; C to 2 Ru (×3)", "O*": "O to 3 Ru", "CH2C(CH)CH2*": "C to 2 Ru (×2); C to 1 Ru (×2)", "OH*": "O to 3 Ru"}, "along_the_path": {"before": {"eV_against_the_top_on_the_structures_mesh": -1.37, "parting_C5–H6_Å": 1.1, "forming_H6–O11_Å": 2.85, "bonded": "C to 1 Ru (×4); O to 3 Ru"}, "top": {"eV_against_the_top_on_the_structures_mesh": 0.0, "parting_C5–H6_Å": 1.49, "forming_H6–O11_Å": 1.28, "bonded": "C to 2 Ru (×2); C to 1 Ru (×2); O to 2 Ru"}, "after": {"eV_against_the_top_on_the_structures_mesh": -0.7, "parting_C5–H6_Å": 2.81, "forming_H6–O11_Å": 0.98, "bonded": "C to 1 Ru (×3); C to 3 Ru; O to 2 Ru"}}, "at_the_top": {"bonds_to_the_slab_Å": {"C1–Ru(s)": [2.18, 2.45], "C4–Ru(s)": [2.13], "C5–Ru(s)": [2.11, 2.39], "C8–Ru(s)": [2.24], "O11–Ru(s)": [2.0, 2.02]}, "own_bonds_Å": {"C1–C4": 1.48, "C4–C5": 1.47, "C4–C8": 1.43}, "bader_charge_e": -1.21, "bader_charges_e": {"C1": -0.24, "C4": -0.08, "C5": -0.4, "C8": -0.14, "O11": -0.93}, "work_function_eV": {"clean": 5.2, "with_it": 4.71}, "d_band_centre_of_the_bonded_atoms_when_clean_eV": -1.38, "largest_move_of_a_slab_atom_Å": 0.19, "wavenumbers_cm-1": "1631i 133 145 165 278 316 345 361 390 463 480 516 556 621 720 758 832 869 952 990 1013 1070 1112 1207 1272 1299 1355 1438 2661 2939 2960 3029 3116", "structure_Å": "C1 0.00 0.00 1.72; H2 0.72 -0.81 2.04; H3 -0.96 -0.26 2.19; C4 0.55 1.34 2.02; C5 -0.22 2.53 1.65; H6 -1.65 2.12 1.54; H7 -0.01 3.42 2.27; C8 1.93 1.51 2.34; H9 2.53 0.64 2.61; H10 2.27 2.47 2.74; O11 -2.86 1.74 1.40; Ru(s) -0.74 0.28 -0.31; Ru(s) 1.43 -1.06 0.03; Ru(s) 1.48 1.78 0.16; Ru(s) -0.80 3.06 -0.31; Ru(s) -3.44 3.13 0.07; Ru(s) -3.43 0.32 0.09"}}, "run_times": ["a search for a fragment's poses with the learned potential PET-MAD (66 atoms): 326 s on 16 vCPUs (AMD EPYC).", "a search for a step's saddles with the learned potential PET-MAD (67 atoms): 1,498 s on 16 vCPUs (Intel Xeon).", "rev-vdW-DF2 search for a saddle and its ends in our DFT code, with the learned potential PET-MAD choosing the steps, 2 runs (67 atoms): 343 to 521 s each on 16 vCPUs (AMD EPYC, Intel Xeon).", "rev-vdW-DF2 relaxation of a slab in our DFT code (56 atoms): 27 s on 16 vCPUs (AMD EPYC).", "rev-vdW-DF2 single point on a slab in our DFT code, with a search for lower electronic states, 3 runs (56 to 67 atoms): 19 to 342 s each on 16 vCPUs (AMD EPYC).", "r²SCAN+rVV10 single point on a slab in our DFT code, with a search for lower electronic states, 2 runs (56 to 67 atoms): 134 to 233 s each on 16 vCPUs (AMD EPYC).", "optB88-vdW single point on a slab in our DFT code, with a search for lower electronic states, 2 runs (56 to 67 atoms): 45 to 50 s each on 16 vCPUs (AMD EPYC).", "RPBE single point on a slab in our DFT code, with a search for lower electronic states, 2 runs (56 to 67 atoms): 53 to 65 s each on 16 vCPUs (Intel Xeon).", "searches for saddles and their ends with a learned potential, and not DFT (67 atoms): 16 s on one shared H100.", "rev-vdW-DF2 force constants of an adsorbate by finite differences in our DFT code, 2 runs (67 atoms): 624 to 962 s each on 16 vCPUs (Intel Xeon)."]}